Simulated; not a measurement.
{"formula": "ZrTe2", "space_group": "P-3m1", "property": "plasma frequency and Fermi velocity", "method": {"name": "r²SCAN+rVV10", "program": "The DFT code and BoltzTraP2 26.3.1", "known_error": "In our tests on 28 metals, its plasma frequencies missed the measured ones by 13% in the median and were mostly too high, most of all in the magnets Fe and FeSn, at 1.7 and 2.6 times the measured."}, "notes": ["BoltzTraP2 interpolated the bands from 712 irreducible k-points. The sums over the Fermi surface are at 300 K, without spin–orbit coupling. The plasma frequency is Drude's, unscreened. All electrons are taken to have one mean free path λ, which isn't calculated. Correlations that make electrons heavier are left out."], "values": {"plasma_frequency_eV": 1.67, "rms_fermi_velocity_1e5_m_per_s": 4.07, "resistivity_times_mean_free_path_1e-16_ohm_m2": 77.2, "lowest_plasma_frequency_eV": 1.08, "highest_plasma_frequency_eV": 1.9, "resistivity_times_mean_free_path_along_best_axis_1e-16_ohm_m2": 62.5, "resistivity_times_mean_free_path_along_worst_axis_1e-16_ohm_m2": 146}, "structure": {"cell": {"a": 3.991, "c": 6.723}, "sites": [["Zr", "1a", 0, 0, 0], ["Te", "2d", "1/3", "2/3", 0.2631]], "relaxed_in": "r²SCAN+rVV10", "starting_structure": "a calculated one from the Materials Project"}, "ground_state": {"method": "r²SCAN+rVV10", "program": "dft", "energy_above_hull_meV_per_atom": 0, "magnetic_order": "none"}, "notes_on_the_results": {"notes": ["The plasma frequency is 1.90 eV in the ab plane and 1.08 along c, with a root mean square of 1.67.", "The resistivity times λ is 62.5 × 10⁻¹⁶ Ω m² in the ab plane and 146 along c, with a harmonic mean of 77.2.", "The remaining notes are on the crystal's structure and ground state.", "Spin–orbit coupling takes the ground state's density of states at the Fermi level from 0.20 to 0.26 per eV per atom."]}, "run_times": {"this_property": ["r²SCAN+rVV10 single point with band energies, 4 runs (3 atoms, 576 k-points): from 6 s (bands at 101 k-points) to 10 s (bands at 320 k-points) on 4 vCPUs (AMD EPYC), summing to 34 s.", "r²SCAN+rVV10 single point with band energies (3 atoms, 576 k-points, bands at 712 k-points): 6 s on 16 vCPUs (AMD EPYC).", "BoltzTraP2, band interpolation and Boltzmann transport, 3 runs (3 atoms, 4 bands): from 5 s (101 irreducible k-points) to 7 s (712 irreducible k-points) on 4 vCPUs (AMD EPYC), summing to 17 s.", "Together these used 5.0 vCPU-minutes."]}}